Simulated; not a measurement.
{"formula": "BaSrAuN", "space_group": "Cmcm", "property": "electric field gradients and quadrupole couplings", "method": {"name": "r²SCAN+rVV10", "program": "dft", "known_error": "These runs use's own PAW data, which differ from the ground state's."}, "notes": ["The gradients are for atoms at rest. Vzz is the tensor's principal value of largest size. A coupling is the size of eQVzz/h, for the isotope's tabulated quadrupole moment Q (Stone, IAEA, INDC(NDS)-0833, 2021).", "Spin–orbit coupling is left out, which can move the gradients at and beside Au. In our tests it moved some heavy elements' by next to nothing, and Bi's in Bi₂Se₃ by over half.", "The remaining notes are on the crystal's structure and ground state.", "The ground state's two gaps alone don't show whether spin–orbit coupling has inverted the bands."], "caution": "The crystal's structure or ground state is in some doubt; see the notes after the results.", "structure": {"cell": {"a": 3.85, "b": 19.541, "c": 5.303}, "sites": [["Ba", "4c", 0, 0.1005, 0.25], ["Sr", "4c", 0, 0.2846, 0.25], ["Au", "4c", 0, 0.457, 0.25], ["N", "4c", 0, 0.6966, 0.25]], "relaxed_in": "r²SCAN+rVV10", "starting_structure": "a calculated one, made by putting other elements into a structure from the Materials Project or the Crystallography Open Database and relaxing it with the learned potential PET-OMat"}, "values": {"sites": {"Ba": {"Vzz_1e21_V_per_m2": 11.6, "asymmetry": 0.29, "isotope": "137Ba", "quadrupole_coupling_size_MHz": 66.4, "highest_NQR_line_MHz": 33.6}, "Sr": {"Vzz_1e21_V_per_m2": -9.98, "asymmetry": 0.08, "isotope": "87Sr", "quadrupole_coupling_size_MHz": 73.6, "highest_NQR_line_MHz": 12.3}, "Au": {"Vzz_1e21_V_per_m2": -7.61, "asymmetry": 0.64, "Vzz_axis": "along c", "isotope": "197Au", "quadrupole_coupling_size_MHz": 101, "highest_NQR_line_MHz": 53.6}, "N": {"Vzz_1e21_V_per_m2": 0.45, "asymmetry": 0.71, "isotope": "14N", "quadrupole_coupling_size_MHz": 0.224, "highest_NQR_line_MHz": 0.208}}}, "ground_state": {"method": "r²SCAN+rVV10", "program": "dft", "energy_above_hull_meV_per_atom": 0, "magnetic_order": "none"}, "notes_on_the_results": {"notes": ["By Löwdin's projections in the DFT code, Au's d orbitals hold 9.77 electrons, and dxy + dx²−y² − (dxz + dyz)/2 − dz² is 0.00, with z along the axis of Vzz. These counts move charge from anions to cations, so they compare only between sites with like neighbours, and to about 0.03 electron. A positive imbalance makes Vzz more positive, but uneven p orbitals, which aren't counted, often outweigh it.", "The gradient at Au is less sure than the known error says. Those of linear gold(I) were 11 to 38% too small, and those of square-planar gold(III) up to 1.9 mm/s off, most of all where the measured one is near zero.", "The remaining notes are on the crystal's structure and ground state.", "In r²SCAN+rVV10, a gap as narrow as this crystal's is often half the real one, or less."]}, "run_times": {"this_property": ["r²SCAN+rVV10 single point with electric field gradients (8 atoms, 200 k-points): 21 s on 4 vCPUs (Intel Xeon).", "r²SCAN+rVV10 single point (8 atoms, 200 k-points): 21 s on 4 vCPUs (AMD EPYC).", "Together these used 2.8 vCPU-minutes."]}}